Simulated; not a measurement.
{"formula": "Y(HSO4)3·H2O", "space_group": "P-1", "property": "elastic stiffness", "method": {"name": "r²SCAN, from the stresses under strains of about 1% with the atoms relaxed, at 0 K", "program": "dft", "known_error": "In our tests of r²SCAN on semiconductors and insulators without moments, the bulk modulus was typically 6% from the measured one (167 crystals), and the shear modulus 4%, mostly too high (57)."}, "notes": ["The constants are the independent ones, in Voigt's notation, with x along a and y in the plane of a and b.", "The first three moduli are a polycrystal's, as Hill's means of Reuss's and Voigt's bounds, and they give the sound speeds and the Debye temperature. The hydrostatic bulk modulus is a single crystal's, in the limit of zero pressure. The minimum conductivity is Cahill's estimate of what vibrations alone would carry in the same solid fully disordered, at high temperature, and isn't the crystal's.", "An elastically stable crystal can still have unstable vibrations.", "The remaining notes are on the crystal's structure and ground state.", "The gap in r²SCAN is typically 20 to 30% too narrow, by our tests."], "caution": "Some of these results are doubtful; see the notes after them.", "values": {"bulk_modulus_GPa": 26.0, "shear_modulus_GPa": 20.0, "young_modulus_GPa": 47.7, "poisson_ratio": 0.19, "elastically_stable": true, "elastic_constants_GPa": {"C11": 75.8, "C12": 11.8, "C13": 27.7, "C22": 41.7, "C23": 10.8, "C33": 62.1, "C44": 18.4, "C55": 26.6, "C66": 21.7, "C14": -0.2, "C15": 11.7, "C16": -5.5, "C24": -9.7, "C25": 3.0, "C26": -8.9, "C34": -9.4, "C35": 3.4, "C36": -6.0, "C45": -3.4, "C46": 0.1, "C56": 3.9}, "density_g_per_cm3": 2.68, "hydrostatic_bulk_modulus_GPa": 20.9, "bulk_modulus_bounds_GPa": [20.9, 31.1], "shear_modulus_bounds_GPa": [18.0, 22.0], "universal_anisotropy_index": 1.6, "bulk_over_shear_modulus": 1.3, "young_moduli_along_x_y_z_GPa": [55.7, 31.7, 46.4], "linear_compressibilities_along_x_y_z_per_TPa": [6.47, 27.7, 13.6], "longitudinal_sound_speed_km_per_s": 4.43, "transverse_sound_speed_km_per_s": 2.73, "mean_sound_speed_km_per_s": 3.01, "debye_temperature_K": 400, "minimum_lattice_thermal_conductivity_W_per_m_K": 1.1}, "structure": {"cell": {"a": 6.814, "b": 7.943, "c": 9.605, "alpha": 81.01, "beta": 77.44, "gamma": 77.7}, "sites": [["Y", "2i", 0.1342, 0.1831, 0.1959], ["H", "2i", 0.0575, 0.2602, 0.6933], ["H", "2i", 0.2127, 0.4388, 0.3638], ["H", "2i", 0.4047, 0.2917, 0.3695], ["H", "2i", 0.428, 0.6346, 0.1168], ["H", "2i", 0.5023, 0.6435, 0.3939], ["S", "2i", 0.1969, 0.3848, 0.8175], ["S", "2i", 0.2148, 0.7983, 0.4525], ["S", "2i", 0.305, 0.8307, 0.9623], ["O", "2i", 0.0534, 0.5336, 0.7681], ["O", "2i", 0.1063, 0.8557, 0.5889], ["O", "2i", 0.1172, 0.6806, 0.3988], ["O", "2i", 0.1574, 0.3388, 0.9717], ["O", "2i", 0.175, 0.2294, 0.7461], ["O", "2i", 0.1874, 0.8134, 0.8579], ["O", "2i", 0.1947, 0.9573, 0.06], ["O", "2i", 0.2673, 0.9399, 0.3441], ["O", "2i", 0.2751, 0.3233, 0.3378], ["O", "2i", 0.3275, 0.6489, 0.0526], ["O", "2i", 0.4113, 0.4051, 0.7663], ["O", "2i", 0.422, 0.6879, 0.4863], ["O", "2i", 0.4912, 0.1376, 0.1041]], "relaxed_in": "r²SCAN", "starting_structure": "a calculated one from the Materials Project"}, "ground_state": {"method": "r²SCAN", "program": "dft", "energy_above_hull_meV_per_atom": 0, "magnetic_order": "none"}, "notes_on_the_results": {"notes": ["The crystal is so anisotropic that its polycrystal's bulk modulus, and what follows from that, is only a rough guide."]}, "run_times": {"this_property": ["r²SCAN relaxation in a fixed cell for the elastic constants, 13 runs (44 atoms, 48 k-points): from 35 s (5 steps) to 83 s (9 steps) on 16 vCPUs (AMD EPYC), summing to 14 min."]}}